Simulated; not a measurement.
{"title": "A matched pair for the selective deposition of HfO₂: Hf(NMe₂)₄, with iPrOH as the inhibitor, on W(110) and on Si₃N₄", "precursor": "Hf(NMe₂)₄ [tetrakis(dimethylamido)hafnium]", "inhibitor": "iPrOH [isopropanol]", "co-reactant": "H₂O [water]", "series": ["Selective deposition: each precursor, after iPrOH [isopropanol], on two surfaces. The first is bare W(110), and the second is amorphous Si₃N₄ with 4.3 NH₂ and 4.3 NH per nm²", "Selective deposition: Hf(NMe₂)₄ [tetrakis(dimethylamido)hafnium], after each inhibitor, on two surfaces. The first is bare W(110), and the second is amorphous Si₃N₄ with 4.3 NH₂ and 4.3 NH per nm²"], "method": "Plane-wave PAW DFT, on periodic slabs. Learned potentials quenched any glass and proposed the poses and paths, and r²SCAN+rVV10 refined the lowest, so it gives the structures, bond lengths and charges. The other functionals' energies are single points on those structures, with hybrids only where the slab has a gap. A lower pose or path may exist, and only a few sorts of first reaction were searched. On a layer those were up to three sorts at what is left of the surface, and one attack on the inhibitor.", "known_errors": "Such calculations failed our test of whether they predict a measured selectivity. A kinetic rule, which we fixed beforehand, turned their energies into a call of growth on one surface, on the other, or with no selectivity. It was right for 22 of 50 published cases (44%), where always saying “no selectivity” is right for 25. Of the 25 selective cases it got 6 and had 3 backwards, and it called 9 of the other 25 selective. Where all the functionals agreed it was right for 19 of 38. On 24 further cases it got 11, as does that same guess. This tests the slabs, the energies and that rule together, and says nothing of any one energy's accuracy. The simpler comparisons of rates that are given here weren't tested themselves, and neither they nor the methods' agreement should be read as a forecast of whether or where a film grows. Each surface is one small, ideal patch, which is taken to stay as it is. A rate is that of the most reactive site that was found, however scarce, so a face with few such sites can seem as reactive as one with many. Steps, grain boundaries, dirt, later reactions, the precursor's decomposition in the gas and the growth of nuclei are left out, so a ratio of first steps' rates isn't a film's selectivity. This method's transition states missed our check against measurements: r²SCAN+rVV10 put 18 of 19, mostly of small molecules on silicon and metals, lower against the gas than experiments do, and was off by 0.38 eV on average (76% of their mean size, or 3.7 decades in a rate at 250 °C), and rev-vdW-DF2 by 0.30 eV (59%). A second check judged r²SCAN+rVV10's mean errors by pass marks that we fixed beforehand. Its measurements are mostly of small molecules, and its desorptions mostly of weakly bound ones, near 200 K. The 55 free-energy barriers to desorption from metals were 22% off, mostly too high, which passes, but is no better than guessing one value for all (rev-vdW-DF2 was 30% off, mostly too low, and misses). Without Au and Ag r²SCAN+rVV10's error is 32%, which would miss. The 31 on bare oxides and graphite were 18% off, which passes (rev-vdW-DF2 was 29% off, and misses). The 20 prefactors of desorption were 1.5 decades off, mostly too high, which only just passes, but is no better than guessing one value for all. The 16 free-energy barriers to a first reaction on metals were 26% off, mostly too low, which misses (rev-vdW-DF2 was 26% off, mostly too low, and misses). The 14 free-energy barriers to a layer's decomposition on metals were 51% off, mostly too high, which misses, and is no better than guessing one value for all (rev-vdW-DF2 was 50% off, and misses). The worst was four times too high, in a perfect layer that left its fragments no free site, and 3 more layers gave no value. The 10 chances that a precursor reacts at a collision were 4.2 decades off, too high in 8, which misses, and is no better than guessing one value for all (rev-vdW-DF2 was 4.0 decades off, too high in 8, and misses). About half of those references are our estimates from the dose that saturates a face, whereas the calculation is for its best site. The 12 chances that H₂ or CH₄ reacts at a collision with a metal were 1.6 decades off, too high in 12, which passes (rev-vdW-DF2 was 1.0 decades off, too high in 10, and passes). The 43 full layers' densities were 27% off, which misses. On metals the outcome was right for 42 of 43 molecules that react on heating, and 18 of 27 that leave whole, which misses. Another 5 of its slowest cases hadn't ended. No rate was checked for a precursor of Mo, Ru or Hf, on a native oxide, or for any precursor on a layer. The Si₃N₄ slab isn't in its lowest form. The values here count from the slab as it was prepared, unless they say otherwise.", "definitions": "Energies are electronic ones, in eV, with no zero-point term. A binding energy, a top and a reaction energy count from the surface and the molecule apart, and are negative where they lie lower. A reaction's top is its highest saddle, or what stands in for one, and its products may lie higher still. Its barrier is that top above the whole molecule's bound state, as it's given. No barrier was searched between that state and the gas or a path's start, so the desorption barrier is taken as the binding's size. A reaction's values are those of the site where its path was followed, and its product may lie lower at another. A table of the fastest reaction's rates takes each method's own fastest at each temperature. But on a layer each reaction's way in from the gas was followed too, and gives the top where it's the harder step. A layer's loss counts from the intact layer, with any co-reactant apart. It's that of one of the better-held molecules, so a weaker one may go sooner, and the last ones later. A method that has no value for it is given r²SCAN+rVV10's in the fates. Those and the uptakes are a freshly dosed layer's, before any co-reactant. A star marks what is bound to the surface, and ·H a molecule or ligand that has taken up a hydrogen.", "rates": {"about": "Rates are by transition-state theory, from each named method's energies on r²SCAN+rVV10's structures, with a value for each temperature. The spread is the range of the methods' logarithms. rev-vdW-DF2 and optB88-vdW are close kin, so their agreement shows little. Gases are ideal, with their translation, rigid rotation, symmetry number and spin. Calculated vibrations are r²SCAN+rVV10's harmonic ones, of the whole molecule and of the surface's light atoms that it engages. A small imaginary one counts as real, and any under 50 cm⁻¹ is raised to that. Estimated vibrations come from a rule of ours, which turns a gas's rigid motions into soft vibrations and is fitted to calculated ones, so their prefactors are only typical ones. On 919 calculated states, most of them outside that fit, it misses the free energy's thermal part by 12% on average (about 13-fold in a rate at 280 °C), and by far more with bulky ligands, so it's shifted to match a like calculated state where there is one. For a bulky precursor that is bonded or reacting on an insulator's layer, that shift instead comes from fits of ours to how tightly its structure is held, made on about 4,000 calculated states. With each face left out in turn, they miss those states' thermal part by 5% on average (about threefold in a rate at 250 °C). They're less sure in the most crowded states, and at a top that is no saddle. On a conductor's layer the same fits are used, and are less sure, since they were made on insulators. They're corrected there by half of their mean miss on the clean face, for that precursor or else for others. Every site is taken to cover 0.2 nm², to match the calculated one, to ignore its neighbours and to trap each molecule that strikes it while it's empty. Desorption follows from that by detailed balance. “At once” marks a constant over kT/h, about 10¹³ s⁻¹, where this theory fails and no spread is given. A reaction's rate is how fast an unreacted site is converted for good, if that were its only reaction. A product can fall back until its by-product leaves, or until a further step uses it up, which is assumed to take a second. Only the time that a site spends unreacted is counted, so a rate can exceed that step's. A layer's group that leaves as a molecule counts as lost only once it's in the gas. An H atom that splits off an arriving molecule on a metal is assumed not to return. The rate includes the wait for a molecule, so it can't exceed the collisions, and methods that all reach that limit may still differ on the barrier. Tunnelling, other conformers and a weakly bound molecule's free gliding are left out, so the spread isn't the whole error. These are single steps on an ideal face, and not rates of growth.", "celsius": [150, 250, 350], "pressures_Pa": {"precursor": 10, "inhibitor": 100, "co-reactant": 100}}, "surfaces": {"W(110)": {"is": "bare W(110)", "work_function_eV": {"r²SCAN+rVV10": 4.99}}, "Si₃N₄": {"is": "amorphous Si₃N₄ with 4.3 NH₂ and 4.3 NH per nm²", "note": "This is one patch of 1.2 nm² of one glass, whose sites differ from each other and from other patches'. Its top has tetrahedra that share an edge, which may be unusually reactive.", "slab's_band_edges_from_the_vacuum_eV": {"r²SCAN+rVV10": {"highest_filled": -4.53, "lowest_empty": -0.76}, "HSE06-D3(BJ)": {"highest_filled": -5.15, "lowest_empty": -0.75}}}}, "precursor_on_the_clean_surfaces": {"W(110)": {"cell": "1.13 nm², 64 atoms before the gas, 3×3 k-points and 510 eV", "whole_molecule": {"held_by": "3 bonds between its Hf and the face's W and 3 bonds between its N and the face's W", "shortest_distances_Å": {"its Hf to the face's W": 2.97, "its N to the face's W": 2.3}, "its_most_stretched_bond": "Hf–N, by 7%", "bader_charge_of_the_bound_molecule_e": -0.37, "binding_energy_eV": {"r²SCAN+rVV10": -4.02, "rev-vdW-DF2": -3.41, "optB88-vdW": -3.36, "spread": "0.66 eV (16%)"}, "vibrations": "calculated", "desorption": {"log10_prefactor_per_second_at_250_C": 23.8, "log10_rate_constant_per_second": {"r²SCAN+rVV10": [-23.7, -14.6, -8.5], "rev-vdW-DF2": [-16.6, -8.8, -3.6], "optB88-vdW": [-15.9, -8.3, -3.2], "spread": [7.8, 6.3, 5.3]}}}, "fastest_reaction_by_r²SCAN+rVV10_at_250_C": {"equation": "Hf(NMe₂)₄ → C₈H₂₃HfN₄* + H*, by C–H scission", "sort": "scission of one of its C–H bonds", "lengths_at_its_top_Å": {"C–H, parting": 1.48}, "bader_charge_of_the_gas's_atoms_at_its_end_e": -1.24, "reaction_energy_eV": {"r²SCAN+rVV10": -4.89, "rev-vdW-DF2": -4.13, "optB88-vdW": -3.96, "spread": "0.93 eV (19%)"}, "vibrations": "calculated", "log10_prefactor_per_second_at_250_C": 13.2}, "other_reactions": [{"equation": "Hf(NMe₂)₄ → Hf(NMe₂)₃* + NMe₂*", "doubts": ["Some of these results are doubtful; see the notes after them."], "r²SCAN+rVV10": {"reaction_energy_eV": -4.24}, "notes_on_the_results": {"doubts": ["At 250 °C its product mostly falls back.", "One of its bonds parts where no saddle was located, so its saddle is that of another stage."]}}]}, "Si₃N₄": {"cell": "1.16 nm², 105 atoms before the gas, 1×1 k-points and 510 eV", "doubts": ["Some of these results are doubtful; see the notes after them."], "whole_molecule": {"held_by": "1 bond between its N and the face's Si and 2 bonds between its Hf and the face's N", "shortest_distances_Å": {"its N to the face's Si": 1.94, "its Hf to the face's N": 2.43}, "its_most_stretched_bond": "Hf–N, by 20%", "bader_charge_of_the_bound_molecule_e": -0.08, "binding_energy_eV": {"r²SCAN+rVV10": -1.25, "rev-vdW-DF2": -0.98, "optB88-vdW": -1.29, "HSE06-D3(BJ)": -1.34, "ωB97M-V": -1.46, "spread": "0.48 eV (38%)"}, "vibrations": "calculated", "desorption": {"log10_prefactor_per_second_at_250_C": 23.6, "log10_rate_constant_per_second": {"r²SCAN+rVV10": [10.5, 13.0, "at once"], "rev-vdW-DF2": ["at once", "at once", "at once"], "optB88-vdW": [9.9, 12.6, "at once"], "HSE06-D3(BJ)": [9.3, 12.1, "at once"], "ωB97M-V": [7.9, 10.9, 13.0]}}}, "fastest_reaction_by_r²SCAN+rVV10_at_250_C": {"equation": "N–H* + Hf(NMe₂)₄ → N–Hf(NMe₂)₃* + HNMe₂", "doubts": ["Some of these results are doubtful; see the notes after them."], "sort": "exchange of its NMe₂ with the face's N–H", "lengths_at_its_top_Å": {"N–H, parting": 1.32, "H–N, forming": 1.27, "Hf–N, forming": 2.56}, "reaction_energy_with_the_by_product_in_the_gas_eV": {"r²SCAN+rVV10": -0.33, "rev-vdW-DF2": -0.21, "optB88-vdW": -0.4, "HSE06-D3(BJ)": -0.52, "ωB97M-V": -0.39, "spread": "0.31 eV (94%)"}, "the_same_with_the_product_settled_to_a_lower_form_which_the_rates_do_not_use_eV": {"r²SCAN+rVV10": -1.11, "rev-vdW-DF2": -0.92, "optB88-vdW": -1.14, "HSE06-D3(BJ)": -1.28, "ωB97M-V": -1.27, "spread": "0.36 eV (32%)"}, "desorption_barrier_of_the_by_product_eV": {"r²SCAN+rVV10": 0.65, "rev-vdW-DF2": 0.51, "optB88-vdW": 0.64, "HSE06-D3(BJ)": 0.53, "ωB97M-V": 0.73, "spread": "0.22 eV (34%)"}, "vibrations": "calculated", "log10_prefactor_per_second_at_250_C": 13.1, "notes_on_the_results": {"doubts": ["A neighbouring proton served, and at the path's end its group hasn't got the reacting group's own in return.", "On its path the molecule comes near its periodic image, so the values include that contact."]}}, "other_reactions": [{"equation": "Hf(NMe₂)₄ → HfC₈H₂₄N₄*, with new covalent bonds, with further changes of bonds", "doubts": ["Some of these results are doubtful; see the notes after them."], "r²SCAN+rVV10": {"reaction_energy_eV": -2.14}, "notes_on_the_results": {"doubts": ["Bonds other than its own changed too, and the energies include that.", "Its reaction energy is that of a lower form of the product, to which no way was calculated."]}}], "notes_on_the_results": {"doubts": ["The bound molecule has a bond far longer than in the gas (Hf–N, by 20%), so it's only loosely called whole."]}}}, "inhibitor_on_the_clean_surfaces": {"W(110)": {"cell": "1.13 nm², 64 atoms before the gas, 3×3 k-points and 540 eV", "whole_molecule": {"held_by": "1 bond between its O and the face's W", "shortest_distances_Å": {"its O to the face's W": 2.17}, "bader_charge_of_the_bound_molecule_e": 0.0, "binding_energy_eV": {"r²SCAN+rVV10": -1.22, "rev-vdW-DF2": -1.04, "optB88-vdW": -1.09, "spread": "0.18 eV (15%)"}, "vibrations": "calculated", "desorption": {"log10_prefactor_per_second_at_250_C": 16.3, "log10_rate_constant_per_second": {"r²SCAN+rVV10": [3.0, 5.5, 7.2], "rev-vdW-DF2": [5.1, 7.3, 8.7], "optB88-vdW": [4.5, 6.8, 8.3], "spread": [2.1, 1.8, 1.5]}}}, "fastest_reaction_by_r²SCAN+rVV10_at_250_C": {"equation": "iPrOH → OiPr* + H*, by O–H scission", "doubts": ["Some of these results are doubtful; see the notes after them."], "sort": "scission of its O–H bond", "lengths_at_its_top_Å": {"O–H, parting": 1.18}, "bader_charge_of_the_gas's_atoms_at_its_end_e": -1.17, "vibrations": "calculated", "log10_prefactor_per_second_at_250_C": 12.4, "notes_on_the_results": {"doubts": ["Its reaction energy is that of a lower form of the product, to which no way was calculated."]}}, "other_reactions": [{"equation": "iPrOH → C₃H₇O* + H*, by C–H scission", "notes_on_the_results": {"doubts": ["A path with a saddle 0.79 eV lower was passed over, for its poorer product or its other stages."]}}]}, "Si₃N₄": {"cell": "1.16 nm², 105 atoms before the gas, 1×1 k-points and 540 eV", "whole_molecule": {"held_by": "1 hydrogen bond between its H and the face's N and 2 hydrogen bonds between its O and the face's H", "shortest_distances_Å": {"its H to the face's N": 1.92, "its O to the face's H": 1.97}, "bader_charge_of_the_bound_molecule_e": -0.03, "binding_energy_eV": {"r²SCAN+rVV10": -0.91, "rev-vdW-DF2": -0.84, "optB88-vdW": -0.95, "HSE06-D3(BJ)": -0.92, "ωB97M-V": -0.89, "spread": "0.11 eV (12%)"}, "vibrations": "calculated", "desorption": {"log10_prefactor_per_second_at_250_C": 16.9, "log10_rate_constant_per_second": {"r²SCAN+rVV10": [7.3, 9.1, 10.3], "rev-vdW-DF2": [8.0, 9.7, 10.9], "optB88-vdW": [6.8, 8.7, 10.0], "HSE06-D3(BJ)": [7.2, 9.0, 10.3], "ωB97M-V": [7.5, 9.3, 10.5], "spread": [1.2, 1.0, 0.9]}}}, "fastest_reaction_by_r²SCAN+rVV10_at_250_C": {"equation": "iPrOH → OiPr* + H*, by O–H scission, opening one of the face's Si–N bonds", "sort": "scission of its O–H bond", "lengths_at_its_top_Å": {"O–H, parting": 1.78, "N–Si, parting": 1.91, "H–N, forming": 1.03, "O–Si, forming": 2.4}, "bader_charge_of_the_gas's_atoms_at_its_end_e": -0.5, "vibrations": "calculated", "log10_prefactor_per_second_at_250_C": 11.7}, "other_reactions": [{"equation": "NH₂* + iPrOH → OiPr* + NH₃", "r²SCAN+rVV10": {"reaction_energy_with_the_by_product_in_the_gas_eV": -0.72}}]}}, "inhibitor_layers": {"W(110)": {"form": "a layer of C₃H₇O from iPrOH, held by O–W bonds (iPrOH → C₃H₇O* + ½ H₂)", "molecules_in_the_cell": 6, "molecules_per_nm2": 4.0, "height_Å": 4.6, "bonds_to_the_face": {"O–W": {"for_each_molecule": 2.7, "mean_Å": 2.2}}, "share_of_the_face_hidden_from_above": 0.89, "widest_opening_from_above_Å": 1.3, "widest_opening_with_one_missing_Å": 2.4, "energy_of_adding_the_first_eV": {"r²SCAN+rVV10": -1.94, "rev-vdW-DF2": -1.75, "optB88-vdW": -1.84, "spread": "0.19 eV (10%)"}, "loss_by_heat": {"equation": "C₃H₇O* → C₃H₇* + O*", "doubts": ["Some of these results are doubtful; see the notes after them."], "reaction_energy_eV": {"r²SCAN+rVV10": -0.84, "rev-vdW-DF2": -0.67, "optB88-vdW": -0.61, "spread": "0.23 eV (27%)"}, "vibrations": "estimated", "log10_rate_of_crossing_its_top_per_molecule_per_second": {"r²SCAN+rVV10": [6.0, 7.4, 8.4], "rev-vdW-DF2": [5.3, 6.9, 7.9], "optB88-vdW": [5.4, 6.9, 8.0], "spread": [0.7, 0.5, 0.5]}, "notes_on_the_results": {"doubts": ["Its top has no imaginary vibration among the atoms that were moved, so it's very flat, or needs more of the face to move.", "Its saddle is DFT's version of a proposed path's top, and wasn't joined to the reactants and the product, so a higher one may lie on the way.", "In C₃H₇O* → C₃H₇* + O* nothing was followed to the gas. Its products were reached by no joined path, and may still lie far above their lowest places. So the molecule may decompose nearly as fast as it crosses that top.", "The layer is crowded, in that its weakest molecule gains 0.8 eV less than a lone one in r²SCAN+rVV10. Any one molecule's loss can relieve that, so a fast loss may only thin the layer."]}}, "loss_by_H₂O": {"equation": "C₃H₇O* + H₂O → iPrOH + OH*", "doubts": ["Some of these results are doubtful; see the notes after them."], "note": "In r²SCAN+rVV10 its top is crossed far faster than this, and the rate is set by the escape of what leaves.", "reaction_energy_with_the_by_product_adsorbed_eV": {"r²SCAN+rVV10": -0.37, "rev-vdW-DF2": -0.31, "optB88-vdW": -0.37, "spread": "0.06 eV (16%)"}, "reaction_energy_with_the_by_product_in_the_gas_eV": {"r²SCAN+rVV10": 0.71, "rev-vdW-DF2": 0.62}, "the_same_with_the_product_settled_to_a_lower_form_which_the_rates_do_not_use_eV": {"r²SCAN+rVV10": 0.38, "rev-vdW-DF2": 0.35, "optB88-vdW": 0.47, "spread": "0.12 eV (32%)"}, "vibrations": "calculated", "notes_on_the_results": {"doubts": ["This is of H₂O's binding. The face has rearranged under the bound molecule, in that 1 of its W–O bonds parted. The binding includes that, and no barrier to it was searched for.", "The layer is crowded, in that its weakest molecule gains 0.8 eV less than a lone one in r²SCAN+rVV10. Any one molecule's loss can relieve that, so a fast loss may only thin the layer."]}}}, "Si₃N₄": {"form": "a layer of C₃H₇O and H from iPrOH, held by O–Si bonds, in which each molecule has opened one of the face's own bonds (iPrOH → C₃H₇O* + H*)", "doubts": ["Some of these results are doubtful; see the notes after them."], "molecules_in_the_cell": 2, "molecules_per_nm2": 1.7, "height_Å": 3.8, "bonds_to_the_face": {"O–Si": {"for_each_molecule": 1.0, "mean_Å": 1.65}}, "share_of_the_face_hidden_from_above": 0.41, "widest_opening_from_above_Å": 6.1, "widest_opening_with_one_missing_Å": 8.3, "face's_protons_left_in_the_cell": {"N–H": 17}, "energy_of_adding_the_first_eV": {"r²SCAN+rVV10": -1.88, "rev-vdW-DF2": -1.7, "optB88-vdW": -1.87, "HSE06-D3(BJ)": -1.83, "ωB97M-V": -1.88, "spread": "0.18 eV (10%)"}, "notes_on_the_results": {"doubts": ["By r²SCAN+rVV10 this form wouldn't be taken up in 100 s at 100 Pa and then stay for a second, between 100 and 300 °C, so the layer may not form.", "The layer that we call full hides 41% of the face, not counting the face's own groups, and has an opening 6.1 Å wide. One more molecule can be added, and only our criterion on its energy stops the layer there.", "Its first molecule's energy is -1.88 eV in r²SCAN+rVV10, where the separate calculation of its reactions on the clean face gave -1.16, at another site or in another pose or cell."]}}}, "precursor_on_a_full_layer": {"W(110)": {"note": "These take the layer as given, though r²SCAN+rVV10 doesn't show it to stay at 150 or 250 or 350 °C.", "cell": "1.48 nm², with 150 atoms in the slab and its layer, 2×2 k-points and a cutoff of 540 eV", "whole_molecule": {"held_by": "no bond or hydrogen bond, going by distances", "shortest_distances_Å": {"its Hf to an inhibitor's H": 3.08}, "height_of_its_Hf_above_the_undisturbed_layer's_highest_heavy_atom_Å": 3.8, "bader_charge_of_the_bound_molecule_e": 0.02, "binding_energy_eV": {"r²SCAN+rVV10": -0.74, "rev-vdW-DF2": -0.6, "optB88-vdW": -0.89, "spread": "0.29 eV (39%)"}, "vibrations": "estimated", "desorption": {"log10_rate_constant_per_second": {"r²SCAN+rVV10": [11.6, "at once", "at once"], "rev-vdW-DF2": ["at once", "at once", "at once"], "optB88-vdW": [9.8, 11.6, 12.8]}}}, "fastest_reaction_by_r²SCAN+rVV10_at_250_C": {"equation": "Hf(NMe₂)₄ → C₈H₂₃HfN₄* + H*, by C–H scission, where the product has changes beyond this equation (1 more C–H bond parted)", "doubts": ["Some of these results are doubtful; see the notes after them."], "sort": "scission of one of its C–H bonds", "lengths_at_its_top_Å": {"C–H, parting": 1.59}, "reaction_energy_eV": {"r²SCAN+rVV10": -0.67, "rev-vdW-DF2": -0.24, "optB88-vdW": -0.47, "spread": "0.43 eV (64%)"}, "vibrations": "estimated", "log10_prefactor_per_second_at_250_C": 10.1, "notes_on_the_results": {"doubts": ["Other bonds changed too, or an inhibitor was pushed up, and the energies include that."]}}}, "Si₃N₄": "It wasn't calculated, since this layer isn't shown to stay at any of these temperatures, by any of the methods."}, "precursor_on_a_layer_with_one_molecule_missing": {"W(110)": {"note": "These take the layer as given, though r²SCAN+rVV10 doesn't show it to stay at 150 or 250 or 350 °C.", "cell": "1.48 nm², with 139 atoms in the slab and its layer, 2×2 k-points and a cutoff of 540 eV", "whole_molecule": {"held_by": "no bond or hydrogen bond, going by distances", "shortest_distances_Å": {"its Hf to an inhibitor's H": 3.1}, "height_of_its_Hf_above_the_undisturbed_layer's_highest_heavy_atom_Å": 3.8, "bader_charge_of_the_bound_molecule_e": 0.01, "binding_energy_eV": {"r²SCAN+rVV10": -0.72, "rev-vdW-DF2": -0.6, "optB88-vdW": -0.87, "spread": "0.27 eV (38%)"}, "vibrations": "estimated", "desorption": {"log10_rate_constant_per_second": {"r²SCAN+rVV10": [11.8, "at once", "at once"], "rev-vdW-DF2": ["at once", "at once", "at once"], "optB88-vdW": [10.1, 11.8, 13.0]}}}, "other_reactions": [{"equation": "Hf(NMe₂)₄ → Hf(NMe₂)₃* + NMe₂*", "doubts": ["Some of these results are doubtful; see the notes after them."], "notes_on_the_results": {"doubts": ["Its product is a neutral HfC₉H₂₅N₃O with no bond to the face or the layer, which could desorb. That wasn't calculated, so its rate isn't that of anything's staying, and leaves out any escape before that product falls back.", "The search moved inhibitors by up to 2.7 Å across the face, and the energies include that. No barrier to those moves was calculated, so the layer may block more than this shows.", "Other bonds changed too, or an inhibitor was pushed up, and the energies include that."]}}]}, "Si₃N₄": "It wasn't calculated, since this layer isn't shown to stay at any of these temperatures, by any of the methods."}, "comparison": {"about": "These are calculated steps on ideal slabs, and no forecast of whether or where a film grows, even where the methods agree. A rule that we built on such steps called 22 of 50 published cases of selective deposition rightly (44%), where always saying “no selectivity” gets 25. What follows comes from the same states as the rates above. The precursor's uptake is how often an empty site gains it for at least a second. Where the bound molecule stays that long, every collision is assumed to count, less any that a calculated saddle before that state turns back. Otherwise it's the collisions times the chance of its likeliest reaction that leaves its central atom there. It has a range where a product can fall back or carry that atom off, or where the whole molecule, if it ignored its neighbours, would fill most sites but leaves within a second, as the further step that uses that state up takes a second or no time. Where r²SCAN+rVV10 has a by-product leave within that second, its calculated exit is the further step, and gives no range. By our own criterion the inhibitor stays where a lone molecule takes the layer's form within 100 s at 100 Pa, and then can't return to the gas within a second. A form that loses an H to a metal, or an acidic one to a bare metallic nitride's N or a metal's adsorbed O (whose hop to the metal is assumed), stays instead unless it's over 0.2 eV uphill in free energy, with that H adsorbed or gone as H₂ at 0.1 Pa, and always where we lack the H's energy. The layer is then taken to be complete, unless heat removes one of its molecules, or takes one over the top of a scission on a metal (other than a β hydrogen's), within a second, which may only thin it, and the precursor then has no rate. Nor has it where a form that wouldn't last crosses such a top, or loses one of two fragments other than H, sooner than it returns to the gas. Otherwise, where no form stays the surface is taken to be clean, though a few molecules may still break there, and where only another form does, whose layer wasn't calculated, the precursor has no rate. A layer is full by our own cut-off on what a further molecule gains, and a missing molecule's site is as it was before the inhibitor came. Further bonds, cross-links and reactions of a molecule's leftover ligands are left out, and only a few sorts of loss were searched. A form that has given off a by-product is assumed not to return, though on a hydroxylated oxide it might, by taking a neighbouring OH's proton.", "the_inhibitor's_fate": {"W(110)": {"r²SCAN+rVV10": ["thins or decomposes", "thins or decomposes", "thins or decomposes"], "rev-vdW-DF2": ["thins or decomposes", "thins or decomposes", "thins or decomposes"], "optB88-vdW": ["thins or decomposes", "thins or decomposes", "thins or decomposes"]}, "Si₃N₄": {"r²SCAN+rVV10": ["doesn't stay by the paths that were found", "doesn't stay by the paths that were found", "doesn't stay by the paths that were found"], "rev-vdW-DF2": ["doesn't stay by the paths that were found", "doesn't stay by the paths that were found", "doesn't stay by the paths that were found"], "optB88-vdW": ["doesn't stay by the paths that were found", "doesn't stay by the paths that were found", "doesn't stay by the paths that were found"], "HSE06-D3(BJ)": ["doesn't stay by the paths that were found", "doesn't stay by the paths that were found", "doesn't stay by the paths that were found"], "ωB97M-V": ["doesn't stay by the paths that were found", "doesn't stay by the paths that were found", "doesn't stay by the paths that were found"]}}, "log10_of_the_precursor's_uptake_on_W(110)_over_that_on_Si₃N₄": {"without the inhibitor": {"r²SCAN+rVV10": [0.8, 2.3, 3.5], "rev-vdW-DF2": [3.5, 4.9, 5.8], "optB88-vdW": [0.3, 1.9, 3.3], "spread": [3.2, 3.0, 2.5]}}, "at_250_C": {"without the inhibitor": "By r²SCAN+rVV10, on W(110) the precursor binds by 4.0 eV and stays, and is assumed to be taken up at every collision, which is an upper limit, as any barrier on its way in is left out. On Si₃N₄ the precursor is taken up by reacting (N–H* + Hf(NMe₂)₄ → N–Hf(NMe₂)₃* + HNMe₂), at about 10^2 s⁻¹. Its calculated uptake is at least tenfold faster on W(110) by all 3 methods. It's over 1 s⁻¹ on both by r²SCAN+rVV10 and optB88-vdW."}}, "run_times": {"about": "Measured hours of all the calculations that this pair draws on, most of which other records share. A card is a GPU.", "programs": ["dft", "dft", "PET-MAD-S 1.6.0", "simple-dftd3 1.7"], "r²SCAN+rVV10": {"core_hours": 2237.13}, "rev-vdW-DF2": {"core_hours": 247.32}, "optB88-vdW": {"core_hours": 245.61}, "HSE06-D3(BJ)": {"core_hours": 4.89, "card_hours": 0.09}, "ωB97M-V": {"core_hours": 11.08, "card_hours": 0.16}, "searches, and other runs": {"core_hours": 606.25, "card_hours": 0.26}}}